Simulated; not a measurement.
{"formula": "Sb3AsS6", "space_group": "Pmc2_1", "property": "surface energy and band edges", "of": {"face": "(0 1 0)", "termination": "S, with Sb at 1.26 Å, S at 2.87 Å, S at 3.64 Å and Sb at 4.64 Å beneath it as cut"}, "method": {"name": "r²SCAN+rVV10 on a slab, with HSE06 for the band edges that are marked so", "program": "dft", "known_error": "In our tests on ten faces, ionisation energies were on average 0.4 eV off in HSE06 and 0.8 in r²SCAN, and up to 1.1 and 1.7 too low (MgO), and seven faces' affinities 0.3 and 0.4 eV off on average, and up to 0.9 and 1.2; the surface energy is untested."}, "notes": ["Layers, chains or molecules can stay where the learned potential left them, with forces under the limit, so the outer atoms' moves are unsure.", "The cut isn't flat, but goes round some atoms.", "The cut breaks only long contacts, 4.6 Sb–S (3.13 Å) per nm², for the two new faces together.", "The slab is bare and stoichiometric. A learned potential (PET-OMat) chose its cut and starting positions, from which r²SCAN+rVV10 relaxed it, with its middle held. A reconstruction may have been missed.", "The values leave out spin–orbit coupling.", "The remaining notes are on the crystal's structure and ground state.", "Without spin–orbit coupling, a narrow gap in r²SCAN+rVV10 of a compound of Sb, Te, Hg or Tl can be too wide as well as too narrow."], "values": {"surface_energy_J_per_m2": 0.36, "ionisation_energy_eV": 5.92, "electron_affinity_eV": 4.89, "ionisation_energy_hse06_eV": 6.18, "electron_affinity_hse06_eV": 4.73, "gap_at_face_eV": 1.04, "tensile_surface_stress_averaged_over_directions_N_per_m": 0.6, "outer_atoms_move_out_from_slab_middle_A": {"S": 0.06}}, "structure": {"cell": {"a": 3.766, "b": 11.061, "c": 11.528}, "sites": [["Sb", "2a", 0, 0.0827, 0], ["Sb", "2a", 0, 0.2861, 0.3198], ["Sb", "2b", 0.5, 0.2232, 0.6129], ["As", "2b", 0.5, 0.4296, 0.9162], ["S", "2a", 0, 0.0628, 0.6706], ["S", "2a", 0, 0.3148, 0.8452], ["S", "2a", 0, 0.3834, 0.512], ["S", "2b", 0.5, 0.1324, 0.4167], ["S", "2b", 0.5, 0.1965, 0.0947], ["S", "2b", 0.5, 0.4495, 0.257]], "relaxed_in": "r²SCAN+rVV10", "starting_structure": "a calculated one from the Materials Project", "slab": {"atoms": 40, "thickness_A": 22.1, "surface_cell": {"a": 3.77, "b": 11.53, "gamma": 90.0}}}, "ground_state": {"method": "r²SCAN+rVV10", "program": "dft", "energy_above_hull_meV_per_atom": 20, "magnetic_order": "none"}, "notes_on_the_results": {"notes": ["Another cut of this face gives 0.37 J/m²."]}, "run_times": {"this_property": ["The learned potential PET-OMat, first guess at the structure, which DFT may not use (20 atoms): 8 s on 4 vCPUs (Intel Xeon).", "The learned potential PET-OMat, screening and relaxations of candidate slabs, 6 runs: from 39 s (at most 128 atoms, 1 face) to 7.2 min (at most 128 atoms, 13 faces) on 16 vCPUs (AMD EPYC), summing to 20 min.", "r²SCAN+rVV10 single point, 9 runs: from 24 s (20 atoms, 96 k-points) to 2.4 min (100 atoms, 6 k-points, cell with vacuum) on 16 vCPUs (AMD EPYC), summing to 9.3 min.", "r²SCAN+rVV10 single point, 9 runs (20 atoms): from 23 s (36 k-points) to 47 s (12 k-points, cell with vacuum) on 4 vCPUs (AMD EPYC), summing to 4.9 min.", "r²SCAN+rVV10 relaxation in a fixed cell (20 atoms, 10 k-points, cell with vacuum, 11 steps): 59 s on 4 vCPUs (AMD EPYC 9R45).", "r²SCAN+rVV10 relaxation in a fixed cell, 3 runs (10 k-points, cell with vacuum): from 22 s (20 atoms, 5 steps) to 47 s (40 atoms, 9 steps) on 16 vCPUs (AMD EPYC), summing to 1.9 min.", "r²SCAN+rVV10 single point with band energies, 2 runs (40 atoms, bands at 21 k-points, cell with vacuum): 62 s (12 k-points) and 67 s (24 k-points) on 16 vCPUs (AMD EPYC).", "r²SCAN+rVV10 single point with band energies, 2 runs (20 atoms, bands at 1 k-point): 23 s (32 k-points) and 23 s (24 k-points) on 4 vCPUs (AMD EPYC).", "HSE06 single point with band energies (20 atoms, 32 k-points, bands at 1 k-point): 30 s on 32 vCPUs (AMD EPYC).", "HSE06 single point, 2 runs (20 atoms, cell with vacuum): 6.3 min (8 k-points) and 9.2 min (10 k-points) on 16 vCPUs (AMD EPYC).", "Together these used 14 vCPU-hours.", "These runs were for 8 cuts of its faces together."]}}